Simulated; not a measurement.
{"formula": "C8H6Cl4CuN4", "space_group": "P2_1/c", "property": "orbital make-up of the electronic states", "method": {"name": "r²SCAN+rVV10, with Löwdin's projections of the states", "program": "our DFT code", "known_error": "In our tests on 61 crystals, our DFT code and VASP agreed within 0.05 eV on a centre and 1 point on a share nine times in ten, but another choice of orbitals often changes a share by 10 to 60% of itself, and typically moves a centre by 0.1 eV, or by 0.3 for an early metal's d and 0.7 for a metal's p."}, "notes": ["Our DFT code projects the states on free atoms' orbitals, made orthogonal by Löwdin's method, and our own script averages over energy, so counts and shares are approximate.", "A shell's centre is the mean energy of the middle 80% of its filled states, over all its element's atoms, and its marks are the means around their 10% and 90% points. Its count includes its share of the bonds, so a formally empty shell has one too.", "What a shell has below the lowest energy that is counted, as in the 2s bands of N, O and F, is left out, so its count can be short.", "Energies are from the valence-band top, and states are counted down to −12 eV. A shell may have gaps between its marks, so its centre is a mean and needn't be a level. Weight in a distant band can pull a mark far out, and the centre too.", "The shares of the highest filled and the lowest empty state are means over any states that are degenerate with them. Those within 0.3 eV can differ, since a flatter band nearby can outweigh that state.", "The rest of the states lies in shells that aren't named, such as most elements' outer s, or in no orbital, as between the atoms. Most metals' empty p shells aren't projected on, so their neighbours' counts and shares take in part of that weight.", "The remaining notes are on the crystal's structure and ground state.", "r²SCAN binds monovalent Cu in halides too weakly against divalent Cu and the metal, by 0.3 to 0.5 eV for each Cu atom in our tests against measurement. So it makes the real CuCl, CuBr and CuI unstable, and halides with less Cu too stable.", "Without a U, the gap in r²SCAN+rVV10 of a compound with moments on an open d shell can be several times too narrow.", "r²SCAN+rVV10 can choose the wrong magnetic order, or give one to a crystal that really has none."], "values": {"filled_shells": {"Cu 3d": {"electrons_per_atom": 9.3, "centre_eV": -2.17, "lower_mark_eV": -4.1, "upper_mark_eV": -0.6}, "C 2p": {"electrons_per_atom": 2.4, "centre_eV": -5.83, "lower_mark_eV": -9.4, "upper_mark_eV": -1.7}, "N 2p": {"electrons_per_atom": 3.4, "centre_eV": -5.0, "lower_mark_eV": -9.8, "upper_mark_eV": -1.7}, "H 1s": {"electrons_per_atom": 0.6, "centre_eV": -6.46, "lower_mark_eV": -9.0, "upper_mark_eV": -4.0}, "Cl 3p": {"electrons_per_atom": 5.3, "centre_eV": -2.59, "lower_mark_eV": -5.8, "upper_mark_eV": -0.8}}, "shares_within_0.3_eV_of_the_valence_band_top_percent": {"Cl 3p": 45, "Cu 3d": 34, "N 2p": 12, "C 2p": 3, "H 1s": 1, "the rest": 6}, "shares_within_0.3_eV_of_the_conduction_band_bottom_percent": {"Cu 3d": 53, "Cl 3p": 24, "N 2p": 12, "C 2p": 2, "H 1s": 1, "the rest": 7}, "shares_of_the_highest_filled_state_percent": {"Cl 3p": 50, "Cu 3d": 26, "N 2p": 14, "C 2p": 3, "H 1s": 1, "the rest": 6}, "shares_of_the_lowest_empty_state_percent": {"Cu 3d": 55, "Cl 3p": 23, "N 2p": 11, "C 2p": 2, "H 1s": 1, "the rest": 8}}, "structure": {"cell": {"a": 3.661, "b": 9.796, "c": 15.956, "beta": 99.34}, "sites": [["Cu", "2a", 0, 0, 0], ["C", "4e", 0.0115, 0.1248, 0.1688], ["C", "4e", 0.04, 0.231, 0.2272], ["C", "4e", 0.1586, 0.2258, 0.568], ["C", "4e", 0.1947, 0.1235, 0.6294], ["N", "4e", 0.0665, 0.1485, 0.0891], ["N", "4e", 0.1313, 0.1426, 0.7073], ["H", "4e", 0.0127, 0.7147, 0.2086], ["H", "4e", 0.0591, 0.522, 0.3148], ["H", "4e", 0.2034, 0.2085, 0.5036], ["Cl", "4e", 0.3259, 0.5386, 0.103], ["Cl", "4e", 0.4384, 0.6274, 0.5823]], "relaxed_in": "r²SCAN+rVV10", "starting_structure": "a measured one from the Crystallography Open Database"}, "ground_state": {"method": "r²SCAN+rVV10", "program": "our DFT code", "energy_above_hull_meV_per_atom": 276, "magnetic_order": "antiferromagnetic"}, "run_times": {"this_property": ["Our DFT code, r²SCAN+rVV10 single point with density of states (92 atoms, 36 k-points, 192-point k-mesh for the density of states, spin-polarised): 16 min on 16 vCPUs (Intel Xeon)."]}}